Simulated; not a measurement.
{"formula": "Pd3PtIn2Te6", "space_group": "P-3m1", "property": "electric field gradients and quadrupole couplings", "method": {"name": "r²SCAN+rVV10", "program": "our DFT code", "known_error": "These runs use's own PAW data, which differ from the ground state's."}, "notes": ["The gradients are for atoms at rest. Vzz is the tensor's principal value of largest size. A coupling is the size of eQVzz/h, for the isotope's tabulated quadrupole moment Q (Stone, IAEA, INDC(NDS)-0833, 2021).", "Spin–orbit coupling is left out, which can move the gradients at and beside Pt, In and Te. In our tests it moved some heavy elements' by next to nothing, and Bi's in Bi₂Se₃ by over half.", "We haven't compared a gradient at Pt with measurement, so the known error doesn't cover it."], "caution": "Some of these results are doubtful; see the notes after them.", "structure": {"cell": {"a": 7.987, "c": 5.372}, "sites": [["Pd", "3e", 0.5, 0, 0], ["Pt", "1a", 0, 0, 0], ["In", "2d", "1/3", "2/3", 0.2999], ["Te", "6i", 0.1697, 0.8303, 0.7478]], "relaxed_in": "r²SCAN+rVV10", "starting_structure": "a calculated one from the Open Quantum Materials Database"}, "values": {"sites": {"Pd": {"Vzz_1e21_V_per_m2": 5.22, "asymmetry": 0.27, "isotope": "105Pd", "quadrupole_coupling_size_MHz": 83.2, "highest_NQR_line_MHz": 24.6}, "Pt": {"Vzz_1e21_V_per_m2": 6.93, "asymmetry": 0.0, "Vzz_axis": "along c"}, "In": {"Vzz_1e21_V_per_m2": -2.52, "asymmetry": 0.0, "isotope": "115In", "quadrupole_coupling_size_MHz": 47.0, "highest_NQR_line_MHz": 7.83}, "Te": {"Vzz_1e21_V_per_m2": 6.39, "asymmetry": 0.99}}}, "ground_state": {"method": "r²SCAN+rVV10", "program": "our DFT code", "energy_above_hull_meV_per_atom": 17, "magnetic_order": "none"}, "notes_on_the_results": {"notes": ["By Löwdin's projections in our DFT code, Pt's d orbitals hold 8.95 electrons, and dxy + dx²−y² − (dxz + dyz)/2 − dz² is −0.05, with z along the axis of Vzz. These counts move charge from anions to cations, so they compare only between sites with like neighbours, and to about 0.03 electron. A positive imbalance makes Vzz more positive, but uneven p orbitals, which aren't counted, often outweigh it.", "The gradient at Pd and Pt is what is left of large parts that cancel. In our repeats of gradients over 0.3 × 10²¹ V/m² that passed our other checks, our DFT code's and VASP's sizes differed by over a quarter at 3 of 36 sites of Pd.", "At Pd, In and Te, a coarser mesh of k-points may change the gradient by up to a quarter, or by 0.04 × 10²¹ V/m² where it is small.", "Where the asymmetry is near 1, Vzz's sign and axis say little."]}, "run_times": {"this_property": ["Our DFT code, r²SCAN+rVV10 single point with electric field gradients (12 atoms, 768 k-points): 2.6 min on 4 vCPUs (Intel Xeon).", "Our DFT code, r²SCAN+rVV10 single point with electric field gradients on a coarser k-mesh as a check (12 atoms, 432 k-points): 49 s on 4 vCPUs (Intel Xeon).", "Our DFT code, r²SCAN+rVV10 single point (12 atoms, 432 k-points): 19 s on 16 vCPUs (AMD EPYC).", "Together these used 19 vCPU-minutes."]}}